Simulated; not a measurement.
{"formula": "LaAmI4", "space_group": "C2/c", "property": "electric field gradients and quadrupole couplings", "method": {"name": "r²SCAN+rVV10", "program": "dft", "known_error": "In our tests on 74 crystals, none a known magnet or with a U, 83 quadrupole couplings lay typically 10% from the measured ones, but small ones can be far off, and in four salts with nearly degenerate d orbitals Fe's Mössbauer splittings were mostly 1.6 to 3 times too large."}, "notes": ["The gradients are for atoms at rest. Vzz is the tensor's principal value of largest size. A coupling is the size of eQVzz/h, for the isotope's tabulated quadrupole moment Q (Stone, IAEA, INDC(NDS)-0833, 2021). A site's number counts its element's sites in the structure's order.", "Spin–orbit coupling is left out, which can move the gradients at and beside Am and I. In our tests it moved some heavy elements' by next to nothing, and Bi's in Bi₂Se₃ by over half.", "The gradients are those of the magnetic state, whose order, uneven filling of the orbitals or slight distortion can give a site a gradient or an asymmetry that the structure's symmetry forbids. Where it makes a site's atoms differ, the largest is given. An NQR line leaves out the hyperfine field of that order, which would split it.", "The remaining notes are on the crystal's structure and ground state.", "Nearly all the compounds of Am from which the hull is built are copies of like elements' compounds, so a missing competing phase is likelier than usual.", "In our tests against measurement, r²SCAN bound trivalent americium too weakly, by about 0.8 eV for each Am atom, and tetravalent by 0.4. So it can make americium divalent where it really isn't.", "r²SCAN puts the filled 5f levels of americium too high and the empty ones too low, so the real gap may be much wider than r²SCAN's, as it was by 1.5 to 2 eV in our tests of three dioxides.", "The ground state's band edges weren't searched for again with spin–orbit coupling, so its gap with that may be too wide. The ground state's two gaps alone don't show whether spin–orbit coupling has inverted the bands.", "r²SCAN+rVV10 can choose the wrong magnetic order, or give one to a crystal that really has none."], "values": {"sites": {"La": {"Vzz_1e21_V_per_m2": -9.6, "asymmetry": 0.5, "isotope": "139La", "quadrupole_coupling_size_MHz": 47.8, "highest_NQR_line_MHz": 9.98}, "Am": {"Vzz_1e21_V_per_m2": null}, "I1": {"Vzz_1e21_V_per_m2": 6.31, "asymmetry": 0.69, "Vzz_axis": "at 85° to its shortest bond (to Am)", "isotope": "127I", "quadrupole_coupling_size_MHz": 105, "highest_NQR_line_MHz": 29.3}, "I2": {"Vzz_1e21_V_per_m2": -11.6, "asymmetry": 0.72, "Vzz_axis": "at 85° to its shortest bond (to Am)", "isotope": "127I", "quadrupole_coupling_size_MHz": 193, "highest_NQR_line_MHz": 53.4}}}, "structure": {"cell": {"a": 10.172, "b": 14.69, "c": 7.461, "beta": 125.39}, "sites": [["La", "4e", 0, 0.0002, 0.25], ["Am", "4e", 0, 0.634, 0.25], ["I", "8f", 0.1249, 0.1811, 0.0924], ["I", "8f", 0.1903, 0.4378, 0.2591]], "relaxed_in": "r²SCAN+rVV10", "starting_structure": "a guess, made by putting other elements into another crystal's structure, with its cell estimated from like compounds, by learned potentials and a fit to DFT's volumes"}, "ground_state": {"method": "r²SCAN+rVV10", "program": "dft", "energy_above_hull_meV_per_atom": 0, "magnetic_order": "antiferromagnetic"}, "notes_on_the_results": {"notes": ["In 10²¹ V/m², Vzz comes out as −8.45 (asymmetry 0.61) at Am. That isn't given as a value, since the f shell may be partly filled, and this calculation can't be relied on for which of its orbitals are filled.", "By Löwdin's projections, I1's p orbital along the axis of Vzz holds 1.71 electrons, and the two across it 1.78 each on average; I2's p orbital along the axis of Vzz holds 1.81 electrons, and the two across it 1.71 each on average. These counts move charge from anions to cations, so they compare only between sites with like neighbours, and to about 0.03 electron. In our tests an imbalance of under 0.2 electron followed the gradient poorly."]}, "run_times": {"this_property": ["r²SCAN+rVV10 single point with electric field gradients (24 atoms, 126 k-points, spin-polarised): 23 min on 16 vCPUs (Intel Xeon).", "r²SCAN+rVV10 single point (24 atoms, 126 k-points, spin-polarised): 20 min on 16 vCPUs (Intel Xeon).", "Together these used 11 vCPU-hours."]}}